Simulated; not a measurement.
{"formula": "UWC2", "space_group": "Pnma", "property": "altermagnetism and spin splitting", "method": {"name": "r²SCAN", "program": "dft", "known_error": "Its classing of a given order agreed with a second analysis for all 137 antiferromagnets in our tests, so it is as sure as the calculated order and structure."}, "notes": ["The values leave out spin–orbit coupling.", "The remaining notes are on the crystal's structure and ground state.", "A partly filled 5f shell has several states in r²SCAN, and a calculation can end in one that is up to 0.1 eV per atom above the lowest, with another gap and another ranking of the magnetic orders. In our tests, r²SCAN's volumes for metals with moments on uranium ran from 4% too small to 7% too large. In our tests against measurement, r²SCAN bound uranium's carbides too weakly, by 0.05 to 0.3 eV per atom, and most where they have least carbon.", "The moments on uranium are the spins alone, without the orbital moment, which opposes the spin and is usually as large or larger. The real moments on uranium, and their order, may be quite different, and in many such metals they vanish.", "DFT can miss strong correlation in the 5f bands of uranium, so the real states at the Fermi level may be quite different.", "r²SCAN can give a metal moments that are too large, or that the real one lacks, and can choose the wrong order."], "caution": "The crystal's structure or ground state is in some doubt; see the notes after the results.", "structure": {"cell": {"a": 5.694, "b": 3.254, "c": 10.963}, "sites": [["U", "4c", 0.0793, 0.25, 0.1414], ["W", "4c", 0.4214, 0.25, 0.897], ["C", "4c", 0.166, 0.25, 0.7546], ["C", "4c", 0.2451, 0.25, 0.491]], "relaxed_in": "r²SCAN", "starting_structure": "a calculated one from the Materials Project"}, "values": {"is_altermagnet": false, "largest_spin_moment_within_a_sphere_μB": 1.01, "best_other_order_less_best_altermagnet_meV_per_magnetic_atom": -6.0}, "ground_state": {"method": "r²SCAN", "program": "dft", "energy_above_hull_meV_per_atom": 0, "magnetic_order": "antiferromagnetic"}, "notes_on_the_results": {"notes": ["In the calculated order, spins are parallel out to 3.62 Å, and opposed in half of the U–U pairs at 3.71 Å and in half at 4.94 Å. The real crystal's pattern can be another.", "It isn't an altermagnet, since a translation takes one spin's atoms to the other's, which makes the two spins' bands the same at every k-point. Of the orders that were searched, the best altermagnet lies 6 meV per U higher. That compares the best order of each sort on the structure and k-points of the search's rougher runs, and so leaves out what each gains by relaxing.", "The remaining notes are on the crystal's structure and ground state.", "Learned potentials relaxed some other structures of this formula and put them higher, and DFT didn't calculate them, so one may still be lower.", "Spin–orbit coupling takes the ground state's density of states at the Fermi level from 0.56 to 0.70 per eV per atom."]}}